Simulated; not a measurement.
{"formula": "BaYAlS4", "space_group": "P2_1/m", "property": "refractive index and optical absorption", "method": {"name": "r²SCAN+rVV10 by independent particles, moved to HSE06's gap, without excitons, local fields, phonons or spin–orbit coupling", "program": "dft", "known_error": "In our tests on 54 crystals with direct gaps over 1.2 eV, it missed the refractive index measured below the gap by 3% on average, while Abbe numbers were about a quarter too high, and absorption near the edge was often only half the measured."}, "notes": ["The onsets share the error of HSE06's gap. In our tests on 150 semiconductors to which it gave 1 to 4 eV, HSE06 missed the measured gap by 0.3 eV on average, and was up to about 1 eV too narrow in ionic ones.", "Coordinates of k are in the reciprocal axes of the conventional cell.", "The remaining notes are on the crystal's structure and ground state.", "The gap in r²SCAN+rVV10 is typically 20 to 30% too narrow, by our tests."], "values": {"refractive_index_at_long_wavelengths": 2.26, "electronic_permittivity": 5.13, "refractive_index_at_589_nm": 2.36, "refractive_index_at_589_nm_by_polarisation": {"along b": 2.33, "at 42° from a": 2.35, "at 24° from c": 2.4}, "birefringence_at_long_wavelengths": 0.065, "birefringence_at_589_nm": 0.064, "abbe_number": 18, "onset_of_direct_absorption_at_1_per_μm_eV": 3.82, "onset_above_band_gap_eV": 1.09, "onset_of_direct_absorption_at_10_per_μm_eV": 4.29, "direct_absorption_at_589_nm_per_μm": 0, "efficiency_of_an_ideal_solar_cell_0.5_μm_thick_by_direct_absorption_percent": 0.7}, "structure": {"cell": {"a": 6.477, "b": 6.628, "c": 8.39, "beta": 107.9}, "sites": [["Ba", "2e", 0.2446, 0.25, 0.4375], ["Y", "2e", 0.2776, 0.25, 0.9478], ["Al", "2e", 0.7309, 0.25, 0.824], ["S", "2e", 0.9249, 0.25, 0.6473], ["S", "2e", 0.9456, 0.25, 0.0841], ["S", "4f", 0.4935, 0.505, 0.7812]], "relaxed_in": "r²SCAN+rVV10", "starting_structure": "a calculated one from the Alexandria database"}, "ground_state": {"method": "r²SCAN+rVV10", "program": "dft", "energy_above_hull_meV_per_atom": 51, "magnetic_order": "none"}, "notes_on_the_results": {"notes": ["Every transition is moved up by 0.55 eV, which makes the least direct gap 2.93 eV, as in HSE06. The band gap in HSE06 is 2.73 eV, and without phonons nothing is absorbed between the two.", "The transition across r²SCAN+rVV10's least direct gap, at the zone-boundary point k = (0.5, 0, 0), is forbidden or nearly so: its Kane energy 2|p|²/m is under 0.01 eV. The first transition at that point whose mean Kane energy is 1 eV or more lies 1.35 eV higher.", "Direct absorption that is under 1 per μm, but can still matter in a thick piece, begins at the least direct gap of 2.93 eV.", "Some polarisation reaches 1 per μm at 3.52 eV, and at 4.04 eV all of them do, a spread of 0.52 eV. The first polarisation lies along b and the last nearly perpendicular to the bc plane, 90° apart.", "Up to 10 eV, the mean ε₂, smoothed, has a peak of 8.7 at 6.7 eV.", "Sunlight (AM1.5G) offers 3.7 mA/cm² above the band gap of 2.73 eV, of which a film 500 nm thick on a mirror, with no reflection at its front, absorbs 0.3 by direct transitions. With only the radiative loss of a perfect absorber with that gap, a film's efficiency would be 0.7%."]}, "run_times": {"this_property": ["HSE06 single point with band energies (14 atoms, 30 k-points, bands at 3 k-points): 25 s on 16 vCPUs (AMD EPYC).", "r²SCAN+rVV10 single point with independent-particle optics, 2 runs (14 atoms, 60 k-points): 30 s (1 k-point for the optics, 45 empty bands) and 9.8 min (83 empty bands) on 4 vCPUs (AMD EPYC).", "Together these used 48 vCPU-minutes."]}}